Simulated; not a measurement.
{"material": "amorphous C₅₉H₃₁Si₁₀ at 1.977 g/cm³", "family": "covalent amorphous films", "design": {"base": "C", "second": "H", "second_percent": 31, "third": "Si", "third_percent": 10, "fourth": null, "fourth_percent": 0, "packing": 77}, "nominal_atomic_percent": {"C": 59.0, "H": 31.0, "Si": 10.0}, "method": "One cell of this glass, which learned potentials quenched from the melt and DFT then relaxed. One cell's values scatter about the glass's. Springs hindered gas molecules from forming while it was hot, and where there is Si they also hinder any O from bonding to C or H. The density is an input. So fast a quench leaves far more dangling bonds than a real film has, and the composition may really crystallise or unmix. VASP then calculated the cells in r²SCAN+rVV10 at one k-point, without spin. A cell counts as relaxed if no force is over 0.15 eV/Å. A learned potential proposes how the ions follow a strain or a field, and directions in which it slides are pinned. That can leave one cell's modulus a fifth too high. The moduli are Voigt's averages, an upper bound. Neighbours are counted within 0.4 Å of the sum of their covalent radii but not across four-membered rings, and their means are over the atoms other than hydrogen. The mean bond length averages each kind of bond's median, and leaves out bonds to hydrogen. The formation energy is from the elements' crystals and molecules, whose runs had their own cutoff and k-meshes, with no correction. The electrons' responses are plain r²SCAN's. The spectrum is of independent electrons on a finer mesh, with the empty bands raised by HSE06's shift. The index is at 633 nm, from ε∞ in a finite field, with that spectrum's dispersion. A defect's absorption can pull a cell's index below √ε∞.", "check_against_measurements": {"summary": "Against measurements on deposited films, at their measured densities, this method's mean error, and its root-mean-square error in a change, were: Young's modulus 15% high and 31% (9 cases, and 4 with no value); index 31% high and 76% (10 cases, and 7 with no value); dielectric constant κ 4% low and 23% (13 cases, and 1 with no value). Over amorphous materials of all sorts, they were 1% high and 2% for 50 bond lengths, and 1% high and 13% for 53 coordination numbers. The index did no better than predicting no change. No formation energy or thermal conductivity was compared.", "properties": {"Young's modulus": {"bar": "missed, with an error in a change of 31%, against a bar of 22% and 143% for predicting no change", "least_change_taken_as_resolved": "37%"}, "dielectric constant κ": {"bar": "missed, with an error in a change of 23%, against a bar of 15% and 40% for predicting no change", "least_change_taken_as_resolved": "27%"}, "mean bond length": {"bar": "missed, with an error in a change of 2.7% among films, against a bar of 2% and 22% for predicting no change", "least_change_taken_as_resolved": "4%"}, "mean coordination number": {"bar": "missed, with an error in a change of 13% (15% among films), against a bar of 10% and 69% for predicting no change", "least_change_taken_as_resolved": "17%"}}, "failed": {"refractive index": "an error in a change of 76%, against a bar of 3.5% and 18% for predicting no change"}}, "atoms_in_the_cell": {"C": 76, "H": 40, "Si": 13}, "density_g_per_cm3": 1.977, "youngs_modulus_gpa": 117.352, "mean_coordination": 3.483, "mean_bond_length_angstrom": 1.64, "formation_energy_ev_per_atom": 0.241, "pressure_gpa": 1.967, "bulk_modulus_gpa": 78.779, "shear_modulus_gpa": 46.876, "hse06_gap_between_levels_at_gamma_ev": 0.265, "failures": ["It gave no response to a field. Its gap in r²SCAN is under 0.25 eV, which is too narrow for a finite field."], "structure_from_the_learned_potential": {"cubic_cell_side_angstrom": 10.345, "positions_angstrom": {"C": [[3.6, 1.526, 3.514], [8.649, 9.068, 3.321], [5.728, 7.066, 0.434], [3.661, 7.378, 9.383], [4.296, 0.4, 7.492], [2.446, 1.049, 4.295], [1.305, 8.312, 8.075], [3.789, 1.083, 6.33], [7.311, 5.882, 7.547], [9.173, 2.293, 3.452], [4.193, 8.74, 8.981], [2.224, 9.317, 7.442], [3.29, 3.461, 8.251], [4.739, 3.823, 8.692], [4.369, 8.4, 4.197], [6.8, 7.962, 4.331], [7.65, 6.828, 4.447], [0.51, 6.554, 1.626], [0.664, 3.554, 2.017], [8.209, 9.342, 8.289], [10.282, 2.95, 10.23], [10.097, 8.582, 6.016], [4.346, 2.348, 5.726], [7.13, 0.741, 5.485], [0.422, 5.661, 2.691], [6.349, 5.828, 8.55], [7.186, 3.975, 5.357], [1.24, 0.894, 3.743], [6.581, 5.972, 0.954], [9.403, 2.17, 0.875], [1.27, 4.446, 3.07], [6.775, 0.129, 4.137], [1.753, 10.045, 6.273], [9.129, 7.848, 2.786], [10.158, 2.316, 2.248], [5.36, 9.181, 9.605], [5.237, 6.35, 5.335], [7.383, 9.151, 3.902], [0.852, 4.243, 4.539], [8.48, 1.391, 5.845], [1.47, 3.96, 5.741], [2.665, 0.632, 5.668], [0.789, 3.849, 0.681], [0.832, 1.101, 2.332], [7.913, 2.611, 0.765], [9.948, 4.872, 4.659], [0.114, 10.14, 2.201], [5.912, 8.547, 0.531], [5.49, 0.817, 8.182], [4.261, 6.82, 0.342], [4.48, 2.35, 4.261], [2.957, 7.949, 4.224], [9.725, 5.742, 3.637], [3.574, 9.544, 7.931], [2.572, 2.306, 8.928], [0.039, 0.371, 4.484], [4.985, 5.296, 8.424], [7.583, 10.061, 9.232], [9.674, 10.009, 3.333], [2.505, 6.965, 5.311], [1.481, 4.978, 0.039], [0.496, 9.794, 5.661], [5.408, 7.712, 4.7], [3.897, 1.136, 2.245], [6.096, 10.245, 9.056], [6.47, 3.564, 4.403], [1.637, 9.123, 0.555], [6.731, 6.42, 9.852], [8.742, 6.748, 3.593], [3.767, 6.179, 8.355], [9.583, 1.665, 4.817], [10.193, 7.813, 1.855], [7.619, 2.675, 9.611], [0.403, 9.038, 1.399], [1.237, 6.28, 0.423], [5.511, 3.051, 3.624]], "H": [[9.406, 1.109, 0.616], [5.567, 3.108, 2.544], [7.765, 3.582, 1.246], [1.635, 1.28, 1.632], [8.965, 0.767, 6.599], [8.321, 1.73, 3.096], [4.547, 9.255, 3.56], [3.298, 0.422, 1.711], [9.257, 8.365, 5.37], [2.106, 6.099, 4.77], [4.749, 3.697, 9.804], [2.493, 9.12, 1.245], [6.975, 0.8, 3.308], [2.307, 8.823, 4.181], [2.938, 1.324, 8.647], [6.951, 8.823, 0.688], [6.057, 5.047, 1.159], [7.276, 1.89, 1.287], [8.089, 1.754, 9.214], [6.919, 10.327, 6.233], [4.967, 5.69, 4.486], [0.168, 0.899, 8.394], [4.003, 5.764, 0.417], [10.298, 2.304, 5.326], [7.55, 9.044, 7.467], [3.812, 7.298, 1.221], [1.681, 10.085, 0.037], [7.618, 7.045, 9.754], [8.077, 10.322, 10.161], [8.81, 3.301, 3.602], [6.354, 1.47, 5.653], [7.433, 6.173, 1.586], [4.813, 1.441, 1.765], [5.272, 2.683, 6.193], [5.351, 8.952, 1.385], [2.771, 7.449, 3.262], [2.346, 4.568, 2.919], [2.699, 2.395, 10.017], [5.699, 0.028, 4.177], [9.348, 4.816, 5.55]], "Si": [[7.936, 2.953, 6.77], [9.009, 3.765, 8.84], [0.659, 5.04, 7.109], [6.203, 2.581, 8.343], [0.699, 2.241, 8.728], [1.874, 7.721, 9.729], [2.312, 4.961, 8.702], [6.915, 5.758, 5.76], [3.177, 3.757, 6.377], [9.083, 6.018, 8.132], [1.081, 7.231, 6.427], [3.775, 6.036, 6.415], [9.755, 8.382, 7.897]]}}, "structure_relaxed_by_dft": {"cubic_cell_side_angstrom": 10.345, "positions_angstrom": {"C": [[3.641, 1.52, 3.531], [8.676, 9.081, 3.335], [5.737, 7.035, 0.434], [3.681, 7.38, 9.378], [4.295, 0.416, 7.531], [2.473, 1.047, 4.305], [1.306, 8.287, 8.062], [3.795, 1.104, 6.366], [7.285, 5.94, 7.493], [9.189, 2.301, 3.472], [4.21, 8.736, 9.001], [2.237, 9.32, 7.457], [3.278, 3.461, 8.255], [4.731, 3.833, 8.679], [4.321, 8.408, 4.135], [6.775, 7.969, 4.285], [7.616, 6.813, 4.383], [0.534, 6.576, 1.605], [0.655, 3.571, 1.989], [8.207, 9.32, 8.361], [10.211, 2.989, 10.203], [10.061, 8.607, 6.025], [4.374, 2.355, 5.751], [7.17, 0.702, 5.545], [0.438, 5.68, 2.655], [6.332, 5.847, 8.497], [7.18, 3.994, 5.407], [1.264, 0.912, 3.746], [6.584, 5.91, 0.91], [9.4, 2.151, 0.881], [1.296, 4.471, 3.024], [6.779, 0.129, 4.184], [1.758, 10.056, 6.299], [9.109, 7.871, 2.739], [10.167, 2.322, 2.246], [5.37, 9.176, 9.645], [5.184, 6.362, 5.265], [7.393, 9.153, 3.925], [0.887, 4.267, 4.501], [8.504, 1.402, 5.895], [1.493, 3.95, 5.701], [2.673, 0.641, 5.693], [0.747, 3.88, 0.655], [0.85, 1.115, 2.339], [7.887, 2.516, 0.804], [9.974, 4.909, 4.625], [0.128, 10.148, 2.215], [5.937, 8.513, 0.554], [5.489, 0.821, 8.225], [4.273, 6.788, 0.319], [4.516, 2.355, 4.282], [2.909, 7.941, 4.173], [9.728, 5.768, 3.602], [3.583, 9.544, 7.951], [2.557, 2.324, 8.977], [0.052, 0.398, 4.501], [4.966, 5.297, 8.312], [7.591, 10.085, 9.281], [9.691, 10.035, 3.348], [2.466, 6.981, 5.286], [1.45, 4.993, 0.013], [0.494, 9.808, 5.672], [5.368, 7.716, 4.617], [3.944, 1.124, 2.259], [6.097, 10.251, 9.111], [6.531, 3.545, 4.402], [1.64, 9.164, 0.536], [6.717, 6.395, 9.813], [8.713, 6.753, 3.537], [3.737, 6.219, 8.317], [9.609, 1.688, 4.857], [10.185, 7.836, 1.816], [7.583, 2.678, 9.652], [0.405, 9.058, 1.388], [1.268, 6.303, 0.418], [5.556, 3.058, 3.633]], "H": [[9.461, 1.093, 0.604], [5.607, 3.076, 2.55], [7.689, 3.448, 1.348], [1.649, 1.286, 1.626], [9.009, 0.788, 6.65], [8.344, 1.708, 3.138], [4.482, 9.3, 3.541], [3.339, 0.418, 1.714], [9.228, 8.406, 5.362], [2.087, 6.083, 4.78], [4.752, 3.744, 9.798], [2.506, 9.169, 1.217], [6.932, 0.82, 3.357], [2.245, 8.813, 4.136], [2.931, 1.328, 8.76], [6.988, 8.77, 0.694], [6.044, 4.986, 1.099], [7.285, 1.724, 1.273], [8.099, 1.801, 9.186], [7.021, 10.236, 6.258], [4.868, 5.669, 4.46], [0.145, 0.946, 8.374], [4.031, 5.724, 0.365], [10.322, 2.339, 5.36], [7.528, 8.97, 7.567], [3.814, 7.232, 1.216], [1.67, 10.116, 10.339], [7.6, 7.031, 9.734], [8.114, 0.066, 10.176], [8.795, 3.302, 3.608], [6.358, 1.38, 5.773], [7.46, 6.07, 1.529], [4.867, 1.422, 1.776], [5.3, 2.687, 6.229], [5.397, 8.906, 1.43], [2.721, 7.429, 3.211], [2.375, 4.597, 2.868], [2.652, 2.465, 10.071], [5.704, 0.007, 4.26], [9.326, 4.758, 5.474]], "Si": [[7.952, 2.98, 6.797], [8.94, 3.803, 8.95], [0.632, 5.004, 7.058], [6.194, 2.583, 8.36], [0.688, 2.304, 8.673], [1.888, 7.741, 9.728], [2.28, 4.977, 8.679], [6.854, 5.768, 5.715], [3.19, 3.747, 6.376], [9.063, 5.988, 8.09], [1.06, 7.216, 6.409], [3.77, 6.07, 6.413], [9.761, 8.384, 7.906]]}}, "run_times": ["melt and quenches on learned NEPs in LAMMPS, and an anneal on PET-MAD-S 1.6, 6 runs (129 to 130 atoms): 7,954 to 9,348 s each on 4 vCPUs (AMD EPYC).", "r²SCAN+rVV10 relaxation in VASP, 6 runs (129 to 130 atoms): 417 to 1,391 s each on 16 vCPUs (AMD EPYC, Intel Xeon).", "r²SCAN response to a field in VASP, with no result, 3 runs: 78 to 101 s each on 16 vCPUs (AMD EPYC).", "r²SCAN+rVV10 elastic constants in VASP, 6 runs (129 to 130 atoms): 943 to 1,342 s each on 16 vCPUs (AMD EPYC).", "HSE06 levels in VASP, 4 runs (129 atoms): 108 to 749 s each on 16 vCPUs (AMD EPYC, Intel Xeon).", "r²SCAN optical spectrum in VASP, 4 runs (129 atoms): 333 to 963 s each on 16 vCPUs (AMD EPYC, Intel Xeon).", "r²SCAN response to a field in VASP (129 atoms): 1,403 s on 16 vCPUs (AMD EPYC).", "r²SCAN+rVV10 force constants in VASP (129 atoms): 794 s on 16 vCPUs (Intel Xeon)."]}